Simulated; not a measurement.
{"formula": "CrCuAl2", "space_group": "P4/mmm", "property": "orbital make-up of the electronic states", "method": {"name": "r²SCAN, with Löwdin's projections of the states", "program": "our DFT code", "known_error": "In our tests on 61 crystals, our DFT code and VASP agreed within 0.05 eV on a centre and 1 point on a share nine times in ten, but another choice of orbitals often changes a share by 10 to 60% of itself, and typically moves a centre by 0.1 eV, or by 0.3 for an early metal's d and 0.7 for a metal's p."}, "notes": ["Our DFT code projects the states on free atoms' orbitals, made orthogonal by Löwdin's method, and our own script averages over energy, so counts and shares are approximate.", "A shell's centre is the mean energy of the middle 80% of its filled states, over all its element's atoms, and its marks are the means around their 10% and 90% points. Its count includes its share of the bonds, so a formally empty shell has one too.", "Energies are from the Fermi level, and states are counted down to −12 eV, or −17 for Cr 3d and Al 3p. A shell may have gaps between its marks, so its centre is a mean and needn't be a level. Weight in a distant band can pull a mark far out, and the centre too.", "Densities of states are of both spins, and are converged to about 5%, except beside narrow peaks and in dips. Those at the Fermi level are averaged over about 0.1 eV, so beside a steep edge they take in its tail.", "The rest of the states lies in shells that aren't named, such as most elements' outer s, or in no orbital, as between the atoms. Most metals' empty p shells aren't projected on, so their neighbours' counts and shares take in part of that weight.", "The remaining notes are on the crystal's structure and ground state.", "r²SCAN puts the magnetic metals Cr, Fe and Co too low in energy beside many of their compounds, so one that has been made can seem unstable, most of all where that element is among its competing phases.", "r²SCAN can give a metal moments that are too large, or that the real one lacks, and can choose the wrong order."], "values": {"filled_shells": {"Cr 3d": {"electrons_per_atom": 5.3, "centre_eV": -2.19, "lower_mark_eV": -4.6, "upper_mark_eV": -0.6}, "Cu 3d": {"electrons_per_atom": 9.7, "centre_eV": -3.94, "lower_mark_eV": -4.9, "upper_mark_eV": -2.7}, "Al 3p": {"electrons_per_atom": 2.4, "centre_eV": -4.12, "lower_mark_eV": -8.0, "upper_mark_eV": -1.1}}, "states_at_the_fermi_level_per_eV_per_atom": 0.46, "mean_states_per_eV_per_atom_in_ranges_from_the_fermi_level": {"−1.5 to 0 eV": 0.47, "−0.3 to 0 eV": 0.46, "0 to 0.3 eV": 0.42, "0 to 1.5 eV": 0.45}, "shares_at_the_fermi_level_percent": {"Cr 3d": 58, "Al 3p": 23, "Cu 3d": 7, "the rest": 12}, "states_at_the_fermi_level_per_eV_per_atom_of_its_element": {"Cr 3d": 1.06, "Cu 3d": 0.12, "Al 3p": 0.21}}, "structure": {"cell": {"a": 4.059, "c": 3.295}, "sites": [["Cr", "1a", 0, 0, 0], ["Cu", "1c", 0.5, 0.5, 0], ["Al", "2e", 0, 0.5, 0.5]], "relaxed_in": "r²SCAN", "starting_structure": "a calculated one from the Alexandria database"}, "ground_state": {"method": "r²SCAN", "program": "our DFT code", "energy_above_hull_meV_per_atom": 55, "magnetic_order": "antiferromagnetic"}, "notes_on_the_results": {"notes": ["Within 1.5 eV of the Fermi level the density of states, per eV and atom and averaged over about 0.1 eV, is highest (0.67) at the upper end of that range. Within 1.5 eV of the Fermi level it is lowest (0.30) at +0.50 eV."]}, "run_times": {"this_property": ["Our DFT code, r²SCAN single point with density of states (8 atoms, 486 k-points, 2,560-point k-mesh for the density of states, spin-polarised): 25 s on 16 vCPUs (AMD EPYC)."]}}